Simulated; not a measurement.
{"formula": "NiTi2S4", "space_group": "C2/m", "property": "phonon-limited electrical resistivity", "method": {"name": "An attempt at harmonic phonons and their coupling to the electrons by linear response in r²SCAN, without spin–orbit coupling, and then at the Boltzmann equation, whose result our own script scales to the converged plasma energy", "program": "dft", "known_error": "In our tests it gave 0.35 to 1.6 times the measured resistivities of 37 compounds, and typically 0.85 times."}, "notes": ["The remaining notes are on the crystal's structure and ground state.", "The crystal lies 8 meV per atom above another structure of this formula, one built by analogy with a form of NiZr₂S₄, in space group Cm.", "A real form can lie above another if it is made at high pressure or temperature. DFT can also misrank two forms, as r²SCAN puts rutile above anatase, and hcp Co above bcc.", "Without a U, r²SCAN can turn an insulating sulfide or selenide with moments into a metal, as r²SCAN did GaV₄S₈ in our tests, though most such metals had no gap in HSE06 either.", "r²SCAN can give a metal moments that are too large, or that the real one lacks, and can choose the wrong order."], "caution": "Some of these results are doubtful; see the notes after them.", "structure": {"cell": {"a": 12.758, "b": 3.412, "c": 5.901, "beta": 117.48}, "sites": [["Ni", "2a", 0, 0, 0], ["Ti", "4i", 0.2575, 0, 0.2642], ["S", "4i", 0.1201, 0, 0.447], ["S", "4i", 0.3757, 0, 0.0382]], "relaxed_in": "r²SCAN", "starting_structure": "a calculated one from the Materials Project"}, "values": {"resistivity_300K_microohm_cm": null}, "ground_state": {"method": "r²SCAN", "program": "dft", "energy_above_hull_meV_per_atom": 8, "magnetic_order": "ferrimagnetic"}, "notes_on_the_results": {"notes": ["No value is given. The ground state has moments, which a run in PBEsol didn't keep, and this calculation is of the crystal without them.", "The run's numbers follow all the same. They may be far off.", "The DFT code relaxed the crystal again in r²SCAN, where its volume is 1.6% smaller. Linear response gave its harmonic phonons and their coupling to the electrons, on a mesh that stands for a supercell 11 Å wide. The electrons' smearing of 0.4 eV, with which the phonons were calculated, can hide a weak charge-density wave. For the sums over the Fermi surface, the phonons and their coupling were interpolated onto a much denser mesh.", "By the Boltzmann equation, phonons give a perfect crystal 69.8 μΩ cm at 300 K, as the inverse of its mean conductivity. Its principal values are 56.4 at 20° to a, 74.9 along b and 84.2 at 8° to c.", "Carriers, in r²SCAN: a plasma energy of 1.85 eV, 0.21 states per eV per atom at the Fermi level, and a root mean square speed of 0.31 × 10⁶ m/s. The plasma energy is a root mean square over directions. Its principal values are 1.64 at 18° to c, 1.84 along b and 2.03 at 9° to a. The density of states is averaged over much less than 0.1 eV, and a mean over that range differs from it.", "Scattering: λ = 0.22, and λ_tr = 0.22 with each collision counted by how much it turns the current. Half of λ_tr comes from phonons under 18.0 meV. The lifetime, by Drude's formula, is 20.6 fs.", "In μΩ cm, the resistivity is 1207 λ_tr over the square of the plasma energy in eV, times 0.93 for how fully 300 K excites the phonons, and times 0.96 for the rest: the current favours the states that scatter least, and the bands change within kT of the Fermi level. With only the temperature and the phonons' excitation changed, as in Ziman's formula, it rises by 0.381% per K at 300 K, and falls to 9.42 μΩ cm at 77 K, where that formula errs high. Half of the resistivity at 77 K comes from phonons under 11.7 meV.", "The mean free path, weighted by the current, is 7.49 nm. A square wire 8 nm wide along a, the best of three directions at right angles, would have 102 μΩ cm, if its walls scatter every electron diffusely. Wires in other directions may differ: in our two tests on cubic metals, they gave up to 7% more in NiAl, and about twice as much in ReO₃.", "By Drude's formula, the resistivity is scaled from the plasma energy on the Fermi surface's mesh to the converged one. The mean free path isn't scaled, and its change with the mesh isn't given. With an eighth of the points on the mesh for the Fermi surface, the resistivity comes out 2% lower, and changes by up to 3% along single directions, and the wire's differs by 1%. The full mesh's density of states is within 3% of the converged one. The phonons' own mesh wasn't refined. At q = (0, 0, 0.5), q = (0.5, 0.5, 0) and q = (1, 0, −0.5) in the reciprocal axes of the cell that is given, where a distortion would double the primitive cell, the phonons are merely interpolated, so an instability there could be missed."]}, "run_times": {"this_property": ["r²SCAN single point (7 atoms, 80 k-points): 6 s on 4 vCPUs (Intel Xeon).", "r²SCAN single point (7 atoms, 972 k-points): 15 s on 16 vCPUs (Intel Xeon).", "r²SCAN relaxation (7 atoms, 384 k-points, 6 steps): 13 s on 16 vCPUs (AMD EPYC).", "r²SCAN DFPT electron–phonon coupling with its ground state, Boltzmann resistivity and Eliashberg equations (7 atoms, 324 k-points, 12-point q-mesh, 6,144-point fine k- and q-mesh): 21 min on 60 vCPUs (AMD EPYC).", "Together these used 22 vCPU-hours."]}}